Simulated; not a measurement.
{"formula": "YGa2", "space_group": "Imma", "property": "electric field gradients and quadrupole couplings", "method": {"name": "r²SCAN", "program": "dft", "known_error": "In our tests on 74 crystals, 83 quadrupole couplings of various elements lay typically 10% from the measured ones, and within 25% four times in five, though small ones can be far off."}, "notes": ["The gradients are for atoms at rest. Vzz is the tensor's principal value of largest size. A coupling is the size of eQVzz/h, for the isotope's tabulated quadrupole moment Q (Stone, IAEA, INDC(NDS)-0833, 2021)."], "caution": "Some of these results are doubtful; see the notes after them.", "values": {"sites": {"Y": {"Vzz_1e21_V_per_m2": 0.49, "asymmetry": 0.91}, "Ga": {"Vzz_1e21_V_per_m2": 4.79, "asymmetry": 0.03, "Vzz_axis": "at 63° to its shortest bond (to Ga)", "isotope": "69Ga", "quadrupole_coupling_size_MHz": 19.8, "highest_NQR_line_MHz": 9.9}}}, "structure": {"cell": {"a": 4.211, "b": 6.999, "c": 8.185}, "sites": [["Y", "4e", 0, 0.25, 0.0606], ["Ga", "8h", 0, 0.0536, 0.6619]], "relaxed_in": "r²SCAN", "starting_structure": "a calculated one from the Alexandria database"}, "ground_state": {"method": "r²SCAN", "program": "dft", "energy_above_hull_meV_per_atom": 62, "magnetic_order": "none"}, "notes_on_the_results": {"notes": ["Among the atoms of Ga, Vzz lies along 2 different directions.", "By Löwdin's projections, Ga's p orbital along the axis of Vzz holds 0.70 electrons, and the two across it 0.79 each on average. These counts move charge from anions to cations, so they compare only between sites with like neighbours, and to about 0.03 electron. In our tests an imbalance of under 0.2 electron followed the gradient poorly.", "At Y, a coarser mesh of k-points may change the gradient by up to a quarter, or by 0.04 × 10²¹ V/m² where it is small.", "Where the asymmetry is near 1, Vzz's sign and axis say little.", "The remaining notes are on the crystal's structure and ground state.", "The crystal lies 62 meV per atom above another structure of this formula, a measured one (COD 1523117) in space group P6/mmm."]}, "run_times": {"this_property": ["r²SCAN single point with electric field gradients, 2 runs (6 atoms): 9 s (3,200 k-points) and 21 s (1,728 k-points) on 16 vCPUs.", "r²SCAN single point (6 atoms, 720 k-points): 27 s on 4 vCPUs (Intel Xeon).", "Together these used 9.8 vCPU-minutes."]}}